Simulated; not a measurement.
{"material": "amorphous Si₇₇B₂₃ oxynitride with 23% N", "family": "silicate glasses and oxynitrides", "design": {"base": "Si", "second": "B", "second_percent": 23, "third": null, "third_percent": 0, "fourth": null, "fourth_percent": 0, "nitrogen": 23}, "nominal_atomic_percent": {"B": 8.55, "N": 14.45, "O": 48.38, "Si": 28.62}, "method": "One cell of this glass, which learned potentials quenched from the melt and DFT then relaxed. One cell's values scatter about the glass's. Springs kept the hot anions from pairing. So fast a quench leaves more disorder than a real glass has, and the composition may really crystallise or unmix. VASP then calculated the cells in r²SCAN+rVV10 at one k-point, without spin. A cell counts as relaxed if no force is over 0.15 eV/Å. A learned potential proposes how the ions follow a strain or a field, and directions in which it slides are pinned. That can leave one cell's modulus a fifth too high. The moduli are Voigt's averages, an upper bound. Neighbours are counted within 1.32 times the cation's usual distance to its three nearest anions, and their means are over the cations. The mean bond length averages each kind of bond's median. The formation energy is from the elements' crystals and molecules, whose runs had their own cutoff and k-meshes, with no correction. The electrons' responses are plain r²SCAN's. The spectrum is of independent electrons on a finer mesh, with the empty bands raised by HSE06's shift. Tauc's line is fitted where α is 30,000 to 200,000 per cm, and no gap is given where it ends well below the cells' lowest transitions. The index is at 633 nm, from ε∞ in a finite field, with that spectrum's dispersion.", "check_against_measurements": {"summary": "Against measurements on dense films and bulk glasses of oxides and oxynitrides, this method's mean error, and its root-mean-square error in a change, were: density 1% low and 5% (45 cases); Young's modulus 18% low and 21% (29 cases); index 1% high and 3% (34 cases); dielectric constant κ 3% low and 37% (76 cases); Tauc gap 13% low and 23% (31 cases, and 1 with no value). Over amorphous materials of all sorts, they were 1% high and 2% for 50 bond lengths, and 1% high and 13% for 53 coordination numbers. No formation energy or thermal conductivity was compared.", "properties": {"density": {"bar": "met", "least_change_taken_as_resolved": "12%"}, "Young's modulus": {"bar": "missed, with an error in a change of 21% (23% among films), against a bar of 11% and 64% for predicting no change", "least_change_taken_as_resolved": "26%"}, "refractive index": {"bar": "missed, with an error in a change of 4.1% among films, against a bar of 3.5% and 19% for predicting no change", "least_change_taken_as_resolved": "7%"}, "dielectric constant κ": {"bar": "missed, with an error in a change of 37% (45% among films), against a bar of 15% and 90% for predicting no change", "least_change_taken_as_resolved": "57%"}, "Tauc gap": {"bar": "missed, with an error in a change of 23%, against a bar of 9% and 39% for predicting no change", "least_change_taken_as_resolved": "26%"}, "mean bond length": {"bar": "missed, with an error in a change of 2.7% among films, against a bar of 2% and 22% for predicting no change", "least_change_taken_as_resolved": "4%"}, "mean coordination number": {"bar": "missed, with an error in a change of 13% (15% among films), against a bar of 10% and 69% for predicting no change", "least_change_taken_as_resolved": "17%"}}}, "caution": "Some of these results are doubtful; see the notes after them.", "atoms_in_the_cell": {"B": 8, "N": 14, "O": 49, "Si": 29}, "density_g_per_cm3": 2.307, "youngs_modulus_gpa": 79.903, "mean_coordination": 3.757, "mean_bond_length_angstrom": 1.612, "formation_energy_ev_per_atom": -2.376, "bulk_modulus_gpa": 56.1, "shear_modulus_gpa": 31.642, "failures": [], "structure_from_the_learned_potential": {"cubic_cell_side_angstrom": 11.058, "positions_angstrom": {"B": [[7.409, 4.25, 6.815], [8.396, 2.706, 5.459], [2.805, 8.714, 7.895], [0.606, 5.318, 9.274], [4.061, 11.049, 8.241], [0.624, 8.172, 6.666], [4.404, 5.762, 1.04], [5.176, 1.497, 1.908]], "N": [[3.804, 0.88, 9.243], [5.827, 9.519, 5.41], [10.934, 7.949, 5.404], [7.845, 10.461, 7.343], [1.904, 5.471, 9.347], [4.459, 6.751, 5.833], [0.613, 7.142, 2.52], [9.28, 1.64, 5.75], [10.421, 7.617, 10.573], [3.855, 5.831, 10.748], [10.332, 5.181, 9.199], [1.915, 7.527, 0.47], [6.279, 6.893, 4.147], [2.066, 8.106, 6.724]], "O": [[0.755, 9.869, 9.936], [7.25, 7.481, 1.619], [3.226, 3.131, 10.772], [3.393, 0.002, 5.418], [1.896, 6.371, 4.656], [3.605, 8.413, 4.272], [3.587, 6.076, 2.12], [10.969, 8.393, 7.852], [8.264, 2.457, 0.481], [10.555, 0.353, 7.286], [6.694, 5.333, 6.466], [6.236, 8.138, 7.709], [9.491, 2.515, 9.27], [6.173, 0.955, 1.139], [5.726, 5.434, 1.215], [10.449, 5.546, 4.462], [6.944, 9.347, 9.769], [3.035, 7.95, 9.023], [5.22, 4.188, 4.704], [1.691, 2.597, 2.077], [1.183, 1.631, 5.704], [7.534, 0.75, 9.82], [1.862, 0.47, 3.409], [8.402, 7.204, 8.921], [1.391, 4.972, 1.235], [5.158, 0.137, 7.36], [9.376, 9.904, 9.399], [11.038, 9.542, 1.309], [8.324, 5.698, 0.005], [3.923, 0.986, 1.836], [7.304, 3.004, 6.247], [4.093, 3.751, 8.66], [8.391, 4.433, 7.754], [3.247, 9.953, 7.867], [10.918, 3.174, 0.182], [10.237, 0.696, 0.096], [10.859, 3.239, 7.267], [10.425, 3.807, 2.565], [1.727, 0.362, 0.728], [3.32, 2.44, 4.468], [8.343, 5.545, 2.893], [8.168, 8.105, 6.093], [5.448, 2.538, 2.754], [5.81, 2.645, 10.265], [5.598, 1.322, 5.014], [8.858, 7.999, 3.629], [6.193, 6.946, 10.238], [9.386, 10.151, 5.151], [8.672, 3.601, 4.483]], "Si": [[6.914, 1.708, 10.971], [4.985, 11.052, 5.767], [6.911, 7.862, 9.142], [4.283, 2.358, 9.66], [6.995, 9.106, 6.63], [2.003, 6.377, 1.756], [9.733, 3.777, 8.32], [4.922, 2.65, 4.289], [9.707, 2.184, 10.843], [9.48, 4.619, 3.567], [0.597, 3.616, 1.544], [2.932, 7.369, 5.418], [9.149, 0.065, 6.43], [5.135, 8.052, 4.779], [0.386, 6.801, 4.21], [7.656, 7.004, 3.128], [7.898, 10.453, 9.083], [0.401, 10.706, 0.236], [2.415, 1.12, 4.785], [9.331, 6.422, 10.001], [0.323, 7.997, 0.982], [3.286, 4.482, 9.869], [5.63, 5.65, 5.27], [2.675, 6.916, 10.161], [6.889, 6.338, 0.517], [9.353, 8.539, 5.084], [2.33, 1.12, 1.996], [10.853, 1.782, 6.49], [10.632, 8.922, 9.345]]}}, "structure_relaxed_by_dft": {"cubic_cell_side_angstrom": 11.062, "positions_angstrom": {"B": [[7.39, 4.253, 6.829], [8.384, 2.707, 5.49], [2.806, 8.723, 7.887], [0.612, 5.318, 9.264], [4.058, 0.007, 8.262], [0.621, 8.186, 6.66], [4.409, 5.764, 1.029], [5.181, 1.518, 1.912]], "N": [[3.775, 0.879, 9.268], [5.833, 9.535, 5.422], [10.933, 7.966, 5.4], [7.847, 10.459, 7.364], [1.912, 5.464, 9.336], [4.452, 6.771, 5.835], [0.619, 7.166, 2.517], [9.262, 1.637, 5.778], [10.431, 7.608, 10.558], [3.857, 5.84, 10.747], [10.34, 5.185, 9.179], [1.9, 7.517, 0.455], [6.285, 6.899, 4.161], [2.061, 8.136, 6.712]], "O": [[0.761, 9.871, 9.926], [7.259, 7.451, 1.617], [3.251, 3.144, 10.775], [3.399, 0.012, 5.441], [1.903, 6.394, 4.648], [3.618, 8.44, 4.267], [3.598, 6.099, 2.111], [10.966, 8.393, 7.847], [8.275, 2.467, 0.471], [10.567, 0.346, 7.29], [6.675, 5.341, 6.488], [6.229, 8.141, 7.716], [9.504, 2.518, 9.263], [6.174, 0.984, 1.133], [5.731, 5.408, 1.205], [10.475, 5.56, 4.458], [6.953, 9.331, 9.782], [3.029, 7.946, 9.008], [5.206, 4.2, 4.716], [1.671, 2.565, 2.072], [1.167, 1.62, 5.683], [7.544, 0.738, 9.841], [1.878, 0.441, 3.412], [8.399, 7.189, 8.918], [1.401, 4.962, 1.284], [5.16, 0.171, 7.376], [9.385, 9.905, 9.409], [11.018, 9.544, 1.283], [8.338, 5.679, 11.06], [3.93, 0.996, 1.851], [7.275, 3.005, 6.261], [4.097, 3.748, 8.643], [8.39, 4.425, 7.754], [3.277, 9.953, 7.868], [10.917, 3.206, 0.185], [10.266, 0.714, 0.082], [10.867, 3.237, 7.256], [10.423, 3.785, 2.588], [1.742, 0.325, 0.736], [3.315, 2.437, 4.463], [8.353, 5.534, 2.912], [8.17, 8.107, 6.104], [5.452, 2.555, 2.765], [5.822, 2.65, 10.249], [5.597, 1.328, 5.015], [8.855, 8.002, 3.633], [6.199, 6.928, 10.242], [9.373, 10.159, 5.162], [8.703, 3.638, 4.56]], "Si": [[6.923, 1.719, 10.967], [4.993, 0.002, 5.783], [6.91, 7.848, 9.146], [4.291, 2.358, 9.647], [6.998, 9.11, 6.643], [2.007, 6.386, 1.758], [9.742, 3.781, 8.311], [4.92, 2.66, 4.298], [9.72, 2.198, 10.839], [9.496, 4.616, 3.593], [0.592, 3.612, 1.56], [2.933, 7.395, 5.412], [9.145, 0.062, 6.449], [5.145, 8.069, 4.783], [0.391, 6.826, 4.203], [7.661, 6.994, 3.134], [7.904, 10.446, 9.102], [0.407, 10.708, 0.221], [2.416, 1.112, 4.787], [9.341, 6.41, 9.993], [0.318, 7.999, 0.972], [3.305, 4.491, 9.859], [5.62, 5.662, 5.284], [2.675, 6.921, 10.155], [6.897, 6.311, 0.51], [9.35, 8.545, 5.088], [2.335, 1.098, 1.997], [10.852, 1.776, 6.486], [10.638, 8.92, 9.341]]}}, "notes_on_the_results": {"known_limit": "Over the 6 cells of amorphous Si₇₇B₂₃ oxynitride with 23% N, 9 of the 51 B atoms have only two neighbours. The learned potential's fast quench often leaves such atoms, so boron's coordination here, and the properties that depend on it, needn't be a real glass's."}, "run_times": ["melt and quench on the learned potential PET-MAD-S 1.6 (with VASP's single points, to correct its pressure), 6 runs (97 to 102 atoms): 4,523 to 4,774 s each on 4 vCPUs (AMD EPYC).", "r²SCAN+rVV10 relaxation in VASP, 6 runs (97 to 102 atoms): 222 to 497 s each on 16 vCPUs (AMD EPYC, Intel Xeon).", "r²SCAN response to a field in VASP, 4 runs (97 to 102 atoms): 693 to 1,506 s each on 16 vCPUs (AMD EPYC, Intel Xeon).", "r²SCAN response to a field in VASP (again, by damped steps, as the Born charges had missed their sum rule), 2 runs (97 atoms): 1,088 to 1,661 s each on 16 vCPUs (AMD EPYC).", "r²SCAN+rVV10 force constants in VASP, 4 runs (97 to 102 atoms): 380 to 888 s each on 16 vCPUs (AMD EPYC, Intel Xeon).", "r²SCAN+rVV10 elastic constants in VASP, 6 runs (97 to 102 atoms): 643 to 1,521 s each on 16 vCPUs (AMD EPYC).", "HSE06 levels in VASP, 4 runs (97 to 102 atoms): 83 to 220 s each on 16 vCPUs (AMD EPYC, Intel Xeon).", "r²SCAN optical spectrum in VASP, 4 runs (97 to 102 atoms): 350 to 550 s each on 16 vCPUs (AMD EPYC, Intel Xeon)."]}